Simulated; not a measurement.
{"material": "amorphous As₁₄Te₈₆", "nominal_atomic_percent": {"As": 14.0, "Te": 86.0}, "how_its_cells_were_made": "A learned potential (a NEP) cooled 6 melts of about 100 atoms (starting temperature 1200 K) at 0.7 to 2.1 K/ps, under 0.3 GPa, and another, PET-MAD, annealed them. VASP, in r²SCAN+rVV10 without spin, then relaxed each glass's atoms and volume at 0 K. The melts were cooled under a load, which was chosen to bring six trial glasses near their measured densities. So fast a quench leaves more disorder than a real glass has, and the composition may really crystallise or unmix.", "cell": "Number 3 of 6. One cell's values scatter about the glass's.", "atoms_in_the_cell": {"As": 14, "Te": 86}, "structure": {"method": "A learned potential's quench, last relaxed in r²SCAN+rVV10 by our DFT code.", "cubic_cell_side_angstrom": 15.227, "positions_angstrom": {"As": [[1.51, 13.73, 7.4], [2.41, 4.67, 2.31], [7.66, 3.37, 5.29], [13.98, 1.0, 12.66], [5.55, 6.46, 9.34], [3.49, 14.0, 15.09], [6.67, 7.63, 13.83], [11.39, 3.55, 5.52], [5.77, 13.8, 0.77], [2.33, 2.16, 2.5], [12.86, 14.65, 11.07], [11.32, 3.04, 14.64], [8.16, 3.35, 2.86], [8.25, 0.88, 2.58]], "Te": [[1.74, 5.72, 4.61], [10.38, 5.49, 14.15], [4.1, 12.25, 9.75], [2.14, 13.28, 2.0], [11.86, 11.81, 10.9], [11.47, 0.78, 2.56], [10.38, 13.13, 7.58], [10.7, 6.8, 2.51], [5.07, 3.21, 4.91], [3.87, 3.31, 14.12], [9.0, 1.76, 14.55], [13.72, 0.04, 8.66], [10.74, 14.66, 14.62], [11.24, 5.71, 9.06], [2.23, 8.17, 3.16], [5.02, 4.78, 2.58], [4.76, 0.83, 12.66], [9.37, 13.13, 10.49], [3.42, 6.44, 11.7], [14.94, 14.51, 0.48], [1.31, 9.12, 12.39], [0.0, 13.44, 5.2], [1.01, 10.85, 4.71], [13.97, 2.7, 9.27], [6.25, 2.33, 10.82], [11.21, 3.05, 8.2], [7.23, 15.09, 4.88], [14.66, 4.54, 14.44], [3.07, 0.15, 6.09], [14.33, 8.04, 9.25], [1.49, 10.59, 14.68], [12.79, 11.17, 14.16], [4.69, 1.09, 8.24], [15.13, 10.83, 10.62], [9.56, 12.9, 1.17], [6.65, 14.07, 13.43], [10.69, 9.49, 7.82], [13.27, 6.69, 13.25], [10.78, 9.24, 10.65], [10.81, 3.56, 2.55], [13.31, 10.65, 1.65], [7.98, 7.21, 3.18], [9.18, 5.22, 10.86], [14.11, 5.09, 1.92], [2.01, 7.69, 8.05], [5.9, 9.47, 12.02], [10.49, 0.66, 11.11], [8.33, 11.25, 14.54], [13.4, 13.32, 2.44], [8.68, 0.17, 7.21], [6.28, 13.76, 8.58], [13.61, 5.03, 5.42], [0.58, 13.27, 11.99], [12.2, 2.89, 12.08], [2.62, 6.14, 14.32], [11.42, 7.24, 5.15], [7.38, 4.64, 8.77], [5.01, 8.55, 4.26], [7.3, 11.75, 6.15], [4.67, 7.75, 0.28], [3.56, 3.61, 9.64], [1.31, 5.0, 8.46], [10.59, 9.55, 14.1], [10.93, 12.65, 4.79], [9.28, 10.5, 4.5], [13.24, 10.36, 7.24], [2.43, 14.6, 10.36], [12.2, 1.09, 5.33], [6.06, 5.32, 12.64], [5.98, 9.4, 6.92], [15.15, 1.65, 3.35], [7.2, 8.57, 9.73], [14.87, 5.79, 10.93], [4.48, 6.58, 6.96], [2.73, 11.39, 7.32], [13.82, 9.0, 4.78], [8.01, 5.99, 5.67], [4.49, 12.72, 3.64], [5.65, 10.55, 2.44], [14.73, 7.79, 1.82], [3.9, 11.73, 13.81], [0.82, 2.01, 11.34], [5.78, 1.03, 1.64], [7.77, 4.68, 14.97], [0.5, 2.99, 5.7], [1.61, 1.99, 15.19]]}}, "density": {"method": "The volume that VASP's r²SCAN+rVV10 gave after the learned potential's quench.", "known_error": "It was about 4% under the measured density in 32 chalcogenide glasses and films.", "g_per_cm3": 5.65}, "thermal_conductivity": {"method": "Calculated by the harmonic theory of Allen and Feldman, in r²SCAN+rVV10 without spin, by our plane-wave PAW DFT code. That relaxed the cell's atoms again at its volume, to 0.003 eV/Å, and found its force constants by perturbation theory, at 300 eV and Γ. They were interpolated to 4×4×4 wavevectors. The long-ranged forces of the Born charges are left out in this cell, where the filled and empty levels at that k-point, which may be a defect's, lie within 0.5 eV, and the levels there are smeared by 0.05 eV. A mode's diffusivity sums its couplings to the others by the heat flux, and we gave that sum's delta function a Gaussian's standard deviation of 0.26 meV, which is four spacings of the lower half of the modes. The modes have Bose–Einstein statistics, and the structure is frozen at every temperature. Anharmonicity, the long free paths of sound waves, any electrons' heat and a film's interfaces are left out.", "known_error": "It usually reads low, and it failed its check on changes. For about 35 chalcogenide glasses and films at room temperature, it gave a median of about 0.75 of the measured value, and 0.6 to 1.15 for eight in ten. Most bulk selenides read about 0.7, as did Ge₂Sb₂Te₅, the best-measured film, while one laboratory's films and two Te-rich glasses mostly read high. It followed the changes among bulk Ge–Ga–Se glasses, but among like tellurides it did worse than assuming none. Other temperatures are unchecked, and many such glasses soften or crystallise below 600 K.", "cautions": ["Some of these results are doubtful; see the notes after them."], "at_300_k_w_per_m_k": 0.132, "along_x_y_and_z_at_300_k_w_per_m_k": [0.137, 0.14, 0.12], "by_temperature_w_per_m_k": {"100 K": 0.126, "150 K": 0.13, "200 K": 0.131, "250 K": 0.132, "300 K": 0.132, "400 K": 0.133, "500 K": 0.133, "600 K": 0.133}, "notes_on_the_results": {"cautions": ["In this cell, some interpolated modes away from Γ are imaginary, and are left out."]}}, "notes_on_the_results": {"remarks": ["2 of the 6 melts showed Bragg peaks at first, and ended amorphous only when cooled again, faster."]}, "run_times": ["r²SCAN+rVV10 relaxation, perturbation theory and Allen–Feldman sums in our DFT code (100 atoms): 3,514 s on 16 vCPUs (AMD EPYC)."]}